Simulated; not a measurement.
{"formula": "MgCoP2O7", "space_group": "C2", "property": "magnetic ground state among collinear orders", "method": {"name": "r²SCAN+U (U = 2.3 eV on Co)", "program": "our DFT code", "known_error": "On oxides and halides with a U in our tests, it told rightly whether a magnet has a net moment or is an antiferromagnet in 158 of 184, missed measured ordered moments by 0.3 μB on average, and gave an order to 10 of 11 that really have none. Its competing phases and elements may have used one too. Put on one zero, their energies agreed within 0.13 meV per atom in nine of ten, but about one magnetic run in fifty ended in another state."}, "notes": ["The moments are spins alone, and a site's is that within a sphere whose radius is about 0.4 of its atom's shortest bond.", "In our tests on oxides, the gap in r²SCAN with a U missed measured ones by 0.5 eV on average, and was about as often too wide as too narrow."], "caution": "Some of these results are doubtful; see the notes after them.", "structure": {"cell": {"a": 6.492, "b": 8.298, "c": 4.509, "beta": 103.4}, "sites": [["Mg", "2a", 0, 0, 0], ["Co", "2a", 0, 0.6224, 0], ["P", "4c", 0.2183, 0.3165, 0.4072], ["O", "2b", 0, 0.3363, 0.5], ["O", "4c", 0.1212, 0.8126, 0.2872], ["O", "4c", 0.2154, 0.1629, 0.2242], ["O", "4c", 0.2364, 0.4671, 0.2195]], "relaxed_in": "r²SCAN+U (U = 2.3 eV on Co)", "starting_structure": "a calculated one from the Materials Project"}, "values": {"magnetic_order": "antiferromagnetic", "kind_of_order_is_decided_in_this_method": true, "net_moment_μB_per_formula_unit": 0.0, "site_moments_μB": {"Co": [2.64, -2.64]}, "list_of_orders": [{"order": "the ground state's order (spins opposed in all of the Co–Co pairs at 4.51 Å and none at 5.27 Å)", "energy_meV_per_magnetic_atom": -1.7}, {"order": "spins opposed in none of the Co–Co pairs at 4.51 Å and all at 5.27 Å", "energy_meV_per_magnetic_atom": -1.4}, {"order": "spins opposed in all of the Co–Co pairs at 4.51 Å and half at 5.27 Å", "energy_meV_per_magnetic_atom": -0.9}, {"order": "spins opposed in none of the Co–Co pairs at 4.51 Å and half at 5.27 Å", "energy_meV_per_magnetic_atom": -0.7}, {"order": "parallel spins", "energy_meV_per_magnetic_atom": 0}]}, "ground_state": {"method": "r²SCAN+U", "program": "our DFT code", "energy_above_hull_meV_per_atom": 5}, "repeats": [{"of": "relaxation and ground state", "report": ["VASP relaxed MgCoP₂O₇ again in r²SCAN+U, from our DFT code's structure and magnetic order, with VASP's own PAW files. Our DFT code's values are in brackets.", "It has space group C2, with a = 6.484 Å (6.492 Å), b = 8.288 Å (8.298 Å), c = 4.502 Å (4.509 Å), β = 103.41° (103.40°), and no atom shifted by more than 0.023 Å within the cell.", "Formation energy: −2.481 eV per atom (−2.495).", "Volume: 10.70 Å³ per atom (10.74).", "Gap: 3.71 eV (3.88).", "Largest site moment: 2.65 μB (2.64).", "VASP's U acts within its atomic spheres, on other orbitals than our DFT code's, so the codes differ more than they would without a U. VASP's fitted energies for Co and O were matched to our DFT code's results, so the formation energies agree partly by construction.", "The repeat ended in the magnetic order that it was started in.", "VASP can't search for the lowest filling of the d orbitals, so it was started from the one that our DFT code found, and kept that. Started from free atoms instead, it finds the same filling."], "run_times": {"this_calculation": ["The learned potential PET-OMat, finite-difference Hessian to precondition DFT's relaxation (22 atoms): 11 s on 4 vCPUs (AMD EPYC).", "VASP, r²SCAN+U relaxation (22 atoms, 180 k-points, spin-polarised, 4 steps): 30 min on 32 vCPUs (AMD EPYC).", "VASP, r²SCAN+U single point (22 atoms, 180 k-points, spin-polarised): 20 min on 16 vCPUs (AMD EPYC).", "VASP, r²SCAN+U single point with band energies (22 atoms, 180 k-points, bands at 115 k-points, spin-polarised): 17 min on 32 vCPUs (AMD EPYC).", "Together these used 30 vCPU-hours."]}}], "notes_on_the_results": {"notes": ["By their coarse meshes of k-points, the list's energies can be several meV off.", "Spins are opposed in all of the Co–Co pairs at 4.51 Å and in none at 5.27 Å. The spins form alternating (001) layers, 4.4 Å apart.", "This is the lowest state found from seven collinear starts. The list's distances and energies, per Co, are from rougher runs with fewer k-points, on the structure relaxed from parallel spins. With the full k-points, and relaxed only where that promised a gain, this state lies 1.7 meV per Co below parallel spins. Relaxing this order promised next to no gain, so its structure is the one to which the parallel start relaxed. The list leaves out further states, from −0.2 up.", "The electrons with a U may settle in several states, and this is the lowest that a search found in this cell."]}}